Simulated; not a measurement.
{"material": "amorphous Si₀.₉Lu₀.₁O₁.₉₅ on Si", "family": "amorphous insulators on silicon, germanium and other cubic channels", "design": {"channel": "Si", "host": "Si", "guest": "Lu", "share": 0.1, "nitrogen": 0}, "what": "band alignment of amorphous Si₀.₉Lu₀.₁O₁.₉₅ and Si(001), as the mean of 10 stacks", "method": "A stack is periodic, with two abrupt interfaces on Si(001), and has no native oxide, interlayer, hydrogen or fixed charge. The insulator has just enough extra anions to take the electrons of the faces' cut bonds. The insulator was melted and quenched between the faces by the learned potential PET-MAD, with every mass set to 25 u, under restraints that keep the channel whole, its back bonds free of anions, the anions apart and the film unpolarised. Then r²SCAN relaxed it for up to about eight steps at one k-point, with the channel's inner planes held, and lined up the two sides by the potentials at their atoms. The insulator's edges are medians over 6 cells of the glass alone, which PET-MAD quenched and r²SCAN relaxed. They are from PBE0 with 1/ε∞ of exact exchange, in one snapshot of PET-MAD's zero-point and 300 K vibrations. The channel's edges are HSE06's at r²SCAN's lattice, with the valence edge raised as spin–orbit coupling raises r²SCAN's. The code is our DFT code, but for the channel's lattice and spin–orbit shift and the glass's ε∞, which are VASP's. The optical permittivity is from r²SCAN in VASP.", "check_against_measurements": {"summary": "This method failed its check, against internal photoemission from one group on 12 channels and photoemission from seven groups on silicon. Between channels, a change in the insulator's conduction edge over the channel's valence edge was 0.68 eV off (root mean square), where 0.5 was allowed and predicting no change gives 0.70. A change of insulator was 0.69 eV off for electrons, against 0.64, and 0.87 for holes, against 0.92. Without silica, both were about twice as far off as predicting no change. Against internal photoemission, the conduction edges of insulators other than silica lay 0.5 eV too low on silicon, on average, and 0.5 eV too high on germanium. Barriers for holes were 0.7 eV too high on average, and Al₂O₃'s and HfO₂'s on silicon 0.9 to 2.3 eV too high. Nine of the alloy channels weren't compared, SiGe among them. The channel's gap, which the barrier for electrons subtracts, is unchecked, as are the density, the permittivity and the bonds.", "properties": {}}, "caveats": ["The potential feels no long-range field, and it sets where the ions near the interface end up, and so the interface's dipole. Melting eight pairs again in r²SCAN moved their mean barriers by up to 0.7 eV, and the standard errors leave that out.", "A stack has a gap if r²SCAN gives it over 0.3 eV at its one k-point. The others are averaged in, and the mean is unsound if they are the majority.", "By our own rule, a cell is partly crystallised if its cations' strongest Bragg peak is over half a perfect crystal's. Glassy ones have 0.15 to 0.4 of it, and some lie between.", "The hybrid's gaps of these glasses can miss those of real films by about 2 eV either way. Silica's is 9.9 eV against a measured 8.9 (Afanas'ev and Stesmans, 2000)."], "against_photoemission": "This very pair wasn't compared. In the check's SiO₂ on Si, the insulator's conduction edge over the channel's valence edge is 0.11 eV below the median of 3 series of measurements (whose values span 0.2 eV), and the barrier for holes is 1.13 eV above the median of 5 series of measurements (whose values span 0.5 eV). This design may miss by another amount.", "percent_of_stacks_with_a_gap": 90.0, "channel_gap_ev": 1.117, "values": {"electron_barrier_ev": 2.852, "hole_barrier_ev": 4.941, "insulator_gap_ev": 8.909, "density_g_cm3": 2.754, "optical_permittivity": 2.205}, "standard_errors_of_sampling": {"electron_barrier_ev": 0.317, "hole_barrier_ev": 0.314, "insulator_gap_ev": 0.116, "density_g_cm3": 0.027, "optical_permittivity": 0.013}, "standard_deviation_between_stacks_ev": 0.973, "with_the_glass_edges_from": {"r2scan": {"electron_barrier_ev": 1.768, "hole_barrier_ev": 2.312}, "hse06": {"electron_barrier_ev": 2.021, "hole_barrier_ev": 3.188}, "dielectric_dependent_pbe0_at_rest": {"electron_barrier_ev": 3.063, "hole_barrier_ev": 4.973}}, "partly_crystallised_but_counted_with_the_rest": {"stacks": "0 of 10", "cells_of_the_glass": "0 of 6"}, "definitions": "The barrier for holes is the channel's valence edge less the insulator's, and that for electrons is the insulator's conduction edge less the channel's. By our own rule, the glass's valence edge passes over one filled level for every 20 anions, which in oxides usually puts it 0.2 to 0.7 eV under the highest, and with nitrogen can put it further. Its conduction edge passes over up to as many empty levels that are spread over fewer than ten atoms.", "run_times": ["r²SCAN and HSE06 on the channel's crystal in our DFT code (8 atoms): 26 s on 16 vCPUs (Intel Xeon).", "melt, quench and vibrations of the glass with PET-MAD, 6 runs (115 atoms): 2,272 to 2,447 s each on 4 vCPUs (AMD EPYC).", "r²SCAN relaxation of the glass in our DFT code, 6 runs (115 atoms): 280 to 426 s each on 16 vCPUs (AMD EPYC, Intel Xeon).", "levels of the glass in our DFT code, once with HSE06 and twice with dielectric-dependent PBE0, 6 runs (115 atoms): 407 to 612 s each on 16 vCPUs (AMD EPYC, Intel Xeon).", "melt and quench of the insulator on the channel with PET-MAD, 10 runs (228 atoms): 899 to 1,506 s each on 16 vCPUs (AMD EPYC, Intel Xeon).", "r²SCAN relaxation of the stack in our DFT code, 10 runs (228 atoms): 119 to 189 s each on 16 vCPUs (AMD EPYC, Intel Xeon)."]}